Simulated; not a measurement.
{"formula": "Cs2AgF4", "space_group": "Cmce", "property": "relaxed structure and ground state", "method": {"name": "BEEF-vdW", "program": "VASP 6.6.1", "in_general": "The crystal is relaxed with density functional theory in VASP, a plane-wave PAW code, using BEEF-vdW, a nonlocal van der Waals functional that was trained on molecules, solids and surfaces, with spin. DFT starts from a learned potential's guess (PET-MAD or PET-OMat) where that lies near the starting structure, and from the starting structure too where the guess goes far. A few collinear magnetic orders are tried wherever a moment survives, and the relaxation keeps the starting symmetry unless such an order lowers it. All this is at 0 K, for perfectly ordered crystals, without zero-point energy, spin–orbit coupling or a Hubbard U. VASP gives the energies, forces and stresses, and our own optimiser moves the atoms and the cell, with the stress corrected for the finite cutoff.", "caveats": ["An early structure has it in I4/mmm. This is the accepted orthorhombic one, with long and short Ag–F bonds in each layer."]}, "structure": {"cell": {"a": 14.716, "b": 6.73, "c": 6.73}, "sites": [["Cs", "8d", 0.3571, 0, 0], ["Ag", "4a", 0, 0, 0], ["F", "8d", 0.1494, 0, 0], ["F", "8f", 0, 0.2257, 0.2256]], "relaxed_in": "BEEF-vdW", "starting_structure": "a calculated one from the Materials Project", "before_relaxation": {"space_group": "Cmce", "cell": {"a": 14.291, "b": 6.435, "c": 6.434}, "sites": [["Cs", "8d", 0.3566, 0, 0], ["Ag", "4a", 0, 0, 0], ["F", "8d", 0.1494, 0, 0], ["F", "8f", 0, 0.2325, 0.2307]]}}, "values": {"volume_Å3_per_atom": 23.81, "density_g_per_cm3": 4.48, "formation_energy_eV_per_atom": -2.239, "band_gap_eV": 0.47, "least_direct_gap_eV": 1.17, "magnetic_order": "ferromagnetic", "net_spin_moment_μB_per_formula_unit": 1.0, "largest_atomic_spin_moment_μB": 0.51}, "notes_on_the_results": {"notes": ["Relaxed Cs₂AgF₄: space group Cmce, 14 atoms in the primitive cell, 23.81 Å³ per atom, 4.48 g/cm³", "Neighbours: Cs has 9 F (1 at 3.06, 4 at 3.18 and 4 at 3.37 Å). Ag has 6 F (2 at 2.15, 2 at 2.20 and 2 at 2.61 Å) [AgF₆ octahedron, uneven bonds]. F1 has 1 Ag at 2.20 Å and 5 Cs (1 at 3.06 and 4 at 3.37 Å). F2 has 2 Ag at 2.15 and 2.61 Å (180° apart) and 4 Cs at 3.18 Å. The shortest Cs–Ag distance is 3.97 Å.", "DFT ends in this structure both from the starting structure and from a learned potential's guess.", "Formation energy: −2.239 eV per atom, from bcc Cs (space group Im-3m), fcc Ag (space group Fm-3m) and F₂ molecules.", "Magnetism: undecided, since the lowest states are too close to rank with confidence. One has opposed spins and no net moment, and the results here are for another, which is ferromagnetic, with a net moment of 1.00 μB per formula unit (μ₀M = 0.070 T). The pairs that F bridges at over 140° are Ag–F–Ag at 4.76 Å (180°). The moments within atomic spheres, whose radii are about 0.4 of each atom's shortest bond and so grow with it, are Ag 0.51, F1 0.12, F2 0.12 μB.", "This is the lowest state found from nine collinear starts. On the structure relaxed from parallel spins, rougher runs with fewer k-points give the states these energies in meV per Ag, by the share of Ag–Ag pairs that are opposed: none at 4.76 Å, none at 6.73 Å and all at 8.09 Å, −3.8; parallel, 0; half at 4.76 Å, half at 6.73 Å and half at 8.09 Å, +0.7; half at 4.76 Å, half at 6.73 Å and all at 8.09 Å, +1.5; all at 4.76 Å, none at 6.73 Å and all at 8.09 Å, +11.4. With the full k-points, and relaxed only where that promised a gain, the best other state lies 0.1 meV per Ag higher. The list leaves out further states, from +3.0 up.", "Band gap (BEEF-vdW): 0.47 eV, from the top of the valence bands at Γ in the majority spin to the bottom of the conduction bands at the zone-boundary point k = (1, 0, 0.5) in the other. The least direct gap within one spin is 1.17 eV, at a point near k = (0.08, 0.25, 0.17). Here k is in the reciprocal axes of the conventional cell."]}, "run_times": {"this_calculation": ["VASP, BEEF-vdW single point, 11 runs (14 atoms): from 79 s (3×3×3 k-mesh, spin-polarised, light settings) to 6.8 min (96 k-points, spin-polarised) on 16 vCPUs, summing to 34 min.", "VASP, BEEF-vdW single point, 8 runs (28 atoms, spin-polarised): from 3.8 min (24 k-points, light settings) to 16 min (32 k-points) on 32 vCPUs, summing to 63 min.", "The learned potential PET-OMat, finite-difference Hessian to precondition DFT's relaxation, 2 runs (14 atoms): 10 to 11 s each on 4 vCPUs (AMD EPYC).", "VASP, BEEF-vdW relaxation, 2 runs (14 atoms, spin-polarised): 11 min (16 k-points, 5 steps) and 37 min (72 k-points, 7 steps) on 16 vCPUs (AMD EPYC).", "VASP, BEEF-vdW single point with band energies (14 atoms, 64 k-points, bands at 189 k-points, spin-polarised): 24 min on 16 vCPUs (AMD EPYC).", "Together these used 62 vCPU-hours."]}}